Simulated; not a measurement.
{"series": "On the (10-14) face of a dichloride of the CdCl₂ type, a metal atom takes 2 CH₃COO in exchange for the surface's halide", "what_changes": "the compound", "about": "These values are gathered from the members' own records, and the series may have further members that aren't given here. A pair of members is compared in the methods that have both. The methods disagree on it if two put it in opposite orders, each by more than any stated margin, and it's otherwise too close to tell if one is within that margin. Signs are counted likewise. A percentage is null where the mean size is within the margin. Agreement between methods doesn't show that they're right.", "quantities": [{"quantity": "the energy to take up the last ligand from its acid, in eV", "methods_and_checks": ["A model of a step in thermal atomic layer etching. Materials and reagents are varied systematically, so this pair needn't be a known or workable etch. Each value is the energy of its equation's right side less the left, so a large positive one is a very unfavourable step. What isn't in square brackets is a gas. Each gas is the one written molecule, though some would condense or form dimers, as those of Al and Ga do strongly. Plane-wave PAW DFT, with no zero-point terms. Learned potentials proposed the structures, r²SCAN+rVV10 converged them, and any other method is a single point on those. RPBE has no dispersion term, so can put a state that dispersion binds, as it does a large adsorbed molecule, far too high. This sort missed our check against the temperatures at which chlorosilanes and TiCl₄ begin to etch fluoride powders, which tests only an order. Over 17 cases, the energy of an atom's whole removal from one flat face in r²SCAN+rVV10 put 28 of 38 like pairs (74%) in the measured order, where the mark was 75% and chance gives 50%. Those cases rest on seven slabs, and no other ligand or sort of surface was tested. With two or more ligands on the atom, one search alone can miss a far lower form. "], "members": [{"member": "MgCl₂", "note": "[Mg with 1 CH₃COO] + CH₃COOH → [Mg with 2 CH₃COO] + HCl.", "r²SCAN+rVV10": -0.18, "HSE06-D3(BJ)": -0.03, "rev-vdW-DF2": -0.13, "RPBE": 0.35, "ωB97M-V": -0.21}, {"member": "MnCl₂", "note": "[Mn with 1 CH₃COO] + CH₃COOH → [Mn with 2 CH₃COO] + HCl.", "r²SCAN+rVV10": 0.14, "HSE06-D3(BJ)": 0.26, "rev-vdW-DF2": 0.2, "RPBE": 0.75, "ωB97M-V": 0.13}, {"member": "NiCl₂", "note": "[Ni with 1 CH₃COO] + CH₃COOH → [Ni with 2 CH₃COO] + HCl. Its own record lists a doubt.", "r²SCAN+rVV10": 0.19, "HSE06-D3(BJ)": 0.38, "rev-vdW-DF2": 0.37, "RPBE": 0.94, "ωB97M-V": 0.13}], "agreement": {"margin": 0.03, "all methods but RPBE": {"on_each_member's_sign": {"agree": 2, "disagree": 0, "too_close_to_tell": 1}, "on_each_pair's_order": {"agree": 2, "disagree": 0, "too_close_to_tell": 1}}, "all methods": {"on_each_member's_sign": {"agree": 2, "disagree": 1}, "on_each_pair's_order": {"agree": 2, "disagree": 0, "too_close_to_tell": 1}}, "HSE06-D3(BJ) against r²SCAN+rVV10": {"on_each_member's_sign": {"agree": 2, "disagree": 0, "too_close_to_tell": 1}, "on_each_pair's_order": {"agree": 3, "disagree": 0}, "mean_difference": 0.153, "mean_absolute_difference_as_percent_of_the_mean_size": 90.2, "mean_absolute_difference_in_changes_between_members_as_percent_of_their_mean_size": 18.9}, "rev-vdW-DF2 against r²SCAN+rVV10": {"on_each_member's_sign": {"agree": 3, "disagree": 0}, "on_each_pair's_order": {"agree": 3, "disagree": 0}, "mean_difference": 0.0967, "mean_absolute_difference_as_percent_of_the_mean_size": 56.9, "mean_absolute_difference_in_changes_between_members_as_percent_of_their_mean_size": 35.1}, "ωB97M-V against r²SCAN+rVV10": {"on_each_member's_sign": {"agree": 3, "disagree": 0}, "on_each_pair's_order": {"agree": 2, "disagree": 0, "too_close_to_tell": 1}, "mean_difference": -0.0333, "mean_absolute_difference_as_percent_of_the_mean_size": 19.6, "mean_absolute_difference_in_changes_between_members_as_percent_of_their_mean_size": 13.5}, "RPBE against r²SCAN+rVV10": {"on_each_member's_sign": {"agree": 2, "disagree": 1}, "on_each_pair's_order": {"agree": 3, "disagree": 0}, "mean_difference": 0.63, "mean_absolute_difference_as_percent_of_the_mean_size": 370.6, "mean_absolute_difference_in_changes_between_members_as_percent_of_their_mean_size": 59.5}}}, {"quantity": "the energy for the atom to leave with its ligands, in eV", "methods_and_checks": ["A model of a step in thermal atomic layer etching. Materials and reagents are varied systematically, so this pair needn't be a known or workable etch. Each value is the energy of its equation's right side less the left, so a large positive one is a very unfavourable step. What isn't in square brackets is a gas. Each gas is the one written molecule, though some would condense or form dimers, as those of Al and Ga do strongly. Plane-wave PAW DFT, with no zero-point terms. Learned potentials proposed the structures, r²SCAN+rVV10 converged them, and any other method is a single point on those. RPBE has no dispersion term, so can put a state that dispersion binds, as it does a large adsorbed molecule, far too high. This sort missed our check against the temperatures at which chlorosilanes and TiCl₄ begin to etch fluoride powders, which tests only an order. Over 17 cases, the energy of an atom's whole removal from one flat face in r²SCAN+rVV10 put 28 of 38 like pairs (74%) in the measured order, where the mark was 75% and chance gives 50%. Those cases rest on seven slabs, and no other ligand or sort of surface was tested. With two or more ligands on the atom, one search alone can miss a far lower form. "], "members": [{"member": "MgCl₂", "note": "[Mg with 2 CH₃COO] → [vacancy] + Mg(CH₃COO)₂.", "r²SCAN+rVV10": 3.3, "HSE06-D3(BJ)": 3.25, "rev-vdW-DF2": 2.9, "RPBE": 1.06, "ωB97M-V": 3.41}, {"member": "MnCl₂", "note": "[Mn with 2 CH₃COO] → [vacancy] + Mn(CH₃COO)₂.", "r²SCAN+rVV10": 2.95, "HSE06-D3(BJ)": 3.0, "rev-vdW-DF2": 2.39, "RPBE": 0.33, "ωB97M-V": 3.18}, {"member": "NiCl₂", "note": "[Ni with 2 CH₃COO] → [vacancy] + Ni(CH₃COO)₂. In r²SCAN+rVV10 another spin of Ni(CH₃COO)₂ lies within 0.3 eV, which the other methods didn't calculate and may prefer. The Ni ion's spin changes, on which methods differ much. Its own record lists a doubt.", "r²SCAN+rVV10": 3.15, "HSE06-D3(BJ)": 2.95, "rev-vdW-DF2": 1.96, "RPBE": 0.19, "ωB97M-V": 3.38}], "agreement": {"margin": 0.03, "all methods but RPBE": {"on_each_member's_sign": {"agree": 3, "disagree": 0}, "on_each_pair's_order": {"agree": 1, "disagree": 1, "too_close_to_tell": 1}}, "all methods": {"on_each_member's_sign": {"agree": 3, "disagree": 0}, "on_each_pair's_order": {"agree": 1, "disagree": 1, "too_close_to_tell": 1}}, "HSE06-D3(BJ) against r²SCAN+rVV10": {"on_each_member's_sign": {"agree": 3, "disagree": 0}, "on_each_pair's_order": {"agree": 2, "disagree": 1}, "mean_difference": -0.0667, "mean_absolute_difference_as_percent_of_the_mean_size": 3.2, "mean_absolute_difference_in_changes_between_members_as_percent_of_their_mean_size": 71.4}, "rev-vdW-DF2 against r²SCAN+rVV10": {"on_each_member's_sign": {"agree": 3, "disagree": 0}, "on_each_pair's_order": {"agree": 2, "disagree": 1}, "mean_difference": -0.717, "mean_absolute_difference_as_percent_of_the_mean_size": 22.9, "mean_absolute_difference_in_changes_between_members_as_percent_of_their_mean_size": 225.7}, "ωB97M-V against r²SCAN+rVV10": {"on_each_member's_sign": {"agree": 3, "disagree": 0}, "on_each_pair's_order": {"agree": 2, "disagree": 0, "too_close_to_tell": 1}, "mean_difference": 0.19, "mean_absolute_difference_as_percent_of_the_mean_size": 6.1, "mean_absolute_difference_in_changes_between_members_as_percent_of_their_mean_size": 34.3}, "RPBE against r²SCAN+rVV10": {"on_each_member's_sign": {"agree": 3, "disagree": 0}, "on_each_pair's_order": {"agree": 2, "disagree": 1}, "mean_difference": -2.61, "mean_absolute_difference_as_percent_of_the_mean_size": 83.2, "mean_absolute_difference_in_changes_between_members_as_percent_of_their_mean_size": 205.7}}}, {"quantity": "the energy of the whole removal from this site, in eV", "methods_and_checks": ["A model of a step in thermal atomic layer etching. Materials and reagents are varied systematically, so this pair needn't be a known or workable etch. Each value is the energy of its equation's right side less the left, so a large positive one is a very unfavourable step. What isn't in square brackets is a gas. Each gas is the one written molecule, though some would condense or form dimers, as those of Al and Ga do strongly. Plane-wave PAW DFT, with no zero-point terms. Learned potentials proposed the structures, r²SCAN+rVV10 converged them, and any other method is a single point on those. RPBE has no dispersion term, so can put a state that dispersion binds, as it does a large adsorbed molecule, far too high. This sort missed our check against the temperatures at which chlorosilanes and TiCl₄ begin to etch fluoride powders, which tests only an order. Over 17 cases, the energy of an atom's whole removal from one flat face in r²SCAN+rVV10 put 28 of 38 like pairs (74%) in the measured order, where the mark was 75% and chance gives 50%. Those cases rest on seven slabs, and no other ligand or sort of surface was tested. With two or more ligands on the atom, one search alone can miss a far lower form. "], "members": [{"member": "MgCl₂", "note": "[surface] + 2 CH₃COOH → [vacancy] + Mg(CH₃COO)₂ + 2 HCl.", "r²SCAN+rVV10": 2.87, "HSE06-D3(BJ)": 3.06, "rev-vdW-DF2": 2.58, "RPBE": 1.68, "ωB97M-V": 2.92}, {"member": "MnCl₂", "note": "[surface] + 2 CH₃COOH → [vacancy] + Mn(CH₃COO)₂ + 2 HCl.", "r²SCAN+rVV10": 3.13, "HSE06-D3(BJ)": 3.41, "rev-vdW-DF2": 2.68, "RPBE": 1.66, "ωB97M-V": 3.35}, {"member": "NiCl₂", "note": "[surface] + 2 CH₃COOH → [vacancy] + Ni(CH₃COO)₂ + 2 HCl. In r²SCAN+rVV10 another spin of Ni(CH₃COO)₂ lies within 0.3 eV, which the other methods didn't calculate and may prefer. The Ni ion's spin changes, on which methods differ much. Its own record lists a doubt.", "r²SCAN+rVV10": 3.59, "HSE06-D3(BJ)": 3.71, "rev-vdW-DF2": 2.7, "RPBE": 1.76, "ωB97M-V": 3.73}], "agreement": {"margin": 0.03, "all methods but RPBE": {"on_each_member's_sign": {"agree": 3, "disagree": 0}, "on_each_pair's_order": {"agree": 2, "disagree": 0, "too_close_to_tell": 1}}, "all methods": {"on_each_member's_sign": {"agree": 3, "disagree": 0}, "on_each_pair's_order": {"agree": 1, "disagree": 0, "too_close_to_tell": 2}}, "HSE06-D3(BJ) against r²SCAN+rVV10": {"on_each_member's_sign": {"agree": 3, "disagree": 0}, "on_each_pair's_order": {"agree": 3, "disagree": 0}, "mean_difference": 0.197, "mean_absolute_difference_as_percent_of_the_mean_size": 6.2, "mean_absolute_difference_in_changes_between_members_as_percent_of_their_mean_size": 22.2}, "rev-vdW-DF2 against r²SCAN+rVV10": {"on_each_member's_sign": {"agree": 3, "disagree": 0}, "on_each_pair's_order": {"agree": 2, "disagree": 0, "too_close_to_tell": 1}, "mean_difference": -0.543, "mean_absolute_difference_as_percent_of_the_mean_size": 17.0, "mean_absolute_difference_in_changes_between_members_as_percent_of_their_mean_size": 83.3}, "ωB97M-V against r²SCAN+rVV10": {"on_each_member's_sign": {"agree": 3, "disagree": 0}, "on_each_pair's_order": {"agree": 3, "disagree": 0}, "mean_difference": 0.137, "mean_absolute_difference_as_percent_of_the_mean_size": 4.3, "mean_absolute_difference_in_changes_between_members_as_percent_of_their_mean_size": 23.6}, "RPBE against r²SCAN+rVV10": {"on_each_member's_sign": {"agree": 3, "disagree": 0}, "on_each_pair's_order": {"agree": 2, "disagree": 0, "too_close_to_tell": 1}, "mean_difference": -1.5, "mean_absolute_difference_as_percent_of_the_mean_size": 46.8, "mean_absolute_difference_in_changes_between_members_as_percent_of_their_mean_size": 88.9}}}, {"quantity": "the energy of the whole removal from the bulk crystal, in eV", "methods_and_checks": ["A model of a step in thermal atomic layer etching. Materials and reagents are varied systematically, so this pair needn't be a known or workable etch. Each value is the energy of its equation's right side less the left, so a large positive one is a very unfavourable step. What isn't in square brackets is a gas. Each gas is the one written molecule, though some would condense or form dimers, as those of Al and Ga do strongly. Plane-wave PAW DFT, with no zero-point terms. Learned potentials proposed the structures, r²SCAN+rVV10 converged them, and any other method is a single point on those. RPBE has no dispersion term, so can put a state that dispersion binds, as it does a large adsorbed molecule, far too high. This sort missed our check against the temperatures at which chlorosilanes and TiCl₄ begin to etch fluoride powders, which tests only an order. Over 17 cases, the energy of an atom's whole removal from one flat face in r²SCAN+rVV10 put 28 of 38 like pairs (74%) in the measured order, where the mark was 75% and chance gives 50%. Those cases rest on seven slabs, and no other ligand or sort of surface was tested. With two or more ligands on the atom, one search alone can miss a far lower form. "], "members": [{"member": "MgCl₂", "note": "[Mg's share of the crystal] + 2 CH₃COOH → Mg(CH₃COO)₂ + 2 HCl.", "r²SCAN+rVV10": 2.19, "HSE06-D3(BJ)": 2.36, "rev-vdW-DF2": 1.93, "RPBE": 1.23, "ωB97M-V": 2.23}, {"member": "MnCl₂", "note": "[Mn's share of the crystal] + 2 CH₃COOH → Mn(CH₃COO)₂ + 2 HCl.", "r²SCAN+rVV10": 2.61, "HSE06-D3(BJ)": 2.81, "rev-vdW-DF2": 2.27, "RPBE": 1.45, "ωB97M-V": 2.73}, {"member": "NiCl₂", "note": "[Ni's share of the crystal] + 2 CH₃COOH → Ni(CH₃COO)₂ + 2 HCl. In r²SCAN+rVV10 another spin of Ni(CH₃COO)₂ lies within 0.3 eV, which the other methods didn't calculate and may prefer. The Ni ion's spin changes, on which methods differ much. Its own record lists a doubt.", "r²SCAN+rVV10": 2.78, "HSE06-D3(BJ)": 2.97, "rev-vdW-DF2": 1.98, "RPBE": 1.26, "ωB97M-V": 2.89}], "agreement": {"margin": 0.03, "all methods but RPBE": {"on_each_member's_sign": {"agree": 3, "disagree": 0}, "on_each_pair's_order": {"agree": 2, "disagree": 1}}, "all methods": {"on_each_member's_sign": {"agree": 3, "disagree": 0}, "on_each_pair's_order": {"agree": 1, "disagree": 1, "too_close_to_tell": 1}}, "HSE06-D3(BJ) against r²SCAN+rVV10": {"on_each_member's_sign": {"agree": 3, "disagree": 0}, "on_each_pair's_order": {"agree": 3, "disagree": 0}, "mean_difference": 0.187, "mean_absolute_difference_as_percent_of_the_mean_size": 7.4, "mean_absolute_difference_in_changes_between_members_as_percent_of_their_mean_size": 5.1}, "rev-vdW-DF2 against r²SCAN+rVV10": {"on_each_member's_sign": {"agree": 3, "disagree": 0}, "on_each_pair's_order": {"agree": 2, "disagree": 1}, "mean_difference": -0.467, "mean_absolute_difference_as_percent_of_the_mean_size": 18.5, "mean_absolute_difference_in_changes_between_members_as_percent_of_their_mean_size": 91.5}, "ωB97M-V against r²SCAN+rVV10": {"on_each_member's_sign": {"agree": 3, "disagree": 0}, "on_each_pair's_order": {"agree": 3, "disagree": 0}, "mean_difference": 0.09, "mean_absolute_difference_as_percent_of_the_mean_size": 3.6, "mean_absolute_difference_in_changes_between_members_as_percent_of_their_mean_size": 13.6}, "RPBE against r²SCAN+rVV10": {"on_each_member's_sign": {"agree": 3, "disagree": 0}, "on_each_pair's_order": {"agree": 1, "disagree": 1, "too_close_to_tell": 1}, "mean_difference": -1.21, "mean_absolute_difference_as_percent_of_the_mean_size": 48.0, "mean_absolute_difference_in_changes_between_members_as_percent_of_their_mean_size": 94.9}}}]}